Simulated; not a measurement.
{"formula": "SrZr(PO4)2", "space_group": "P-1", "property": "point defect", "of": {"defect": "Cl on O's site", "site": ["O", "2i", 0.3105, 0.8971, 0.5778]}, "method": {"name": "HSE06 supercell at one k-point, with the atoms held where r²SCAN left them after a search in PBEsol, and corrected for its size", "program": "VASP 6.6.1, with our DFT code for the band gap and the permittivities, and pydefect 0.10.1 for the correction"}, "notes": ["Only the nearest neighbours are listed, so longer bonds may be left out.", "The remaining notes are on the crystal's structure and ground state.", "The gap in r²SCAN is typically 20 to 30% too narrow, by our tests."], "caution": "Some of these results are doubtful; see the notes after them.", "structure": {"cell": {"a": 5.143, "b": 7.753, "c": 7.911, "alpha": 92.6, "beta": 95.97, "gamma": 90.35}, "sites": [["Sr", "2i", 0.1988, 0.0241, 0.2705], ["Zr", "2i", 0.1614, 0.5268, 0.2224], ["P", "2i", 0.2847, 0.2492, 0.872], ["P", "2i", 0.2995, 0.7098, 0.6251], ["O", "2i", 0.0617, 0.6858, 0.7281], ["O", "2i", 0.0878, 0.2574, 0.7091], ["O", "2i", 0.192, 0.4175, 0.9663], ["O", "2i", 0.2387, 0.0872, 0.961], ["O", "2i", 0.2697, 0.5803, 0.4732], ["O", "2i", 0.3105, 0.8971, 0.5778], ["O", "2i", 0.4301, 0.7266, 0.1679], ["O", "2i", 0.4518, 0.3335, 0.2594]], "relaxed_in": "r²SCAN", "starting_structure": "a calculated one from the Materials Project"}, "values": {"host_band_gap_eV": 6.1, "stable_charges": [1, -1], "transition_levels": [{"charges": "+1/-1", "above_valence_band_eV": 4.41, "below_conduction_band_eV": 1.69}]}, "ground_state": {"method": "r²SCAN", "program": "our DFT code", "energy_above_hull_meV_per_atom": 5, "magnetic_order": "none"}, "notes_on_the_results": {"notes": ["Charges from +1 to −1 were calculated, in a supercell of 96 atoms whose images lie 10.8 Å apart. There, at one mean-value k-point, away from Γ, VASP relaxed 13 defect structures with PBEsol, and then, with r²SCAN, the best at each charge that the defect held. A relaxation stops, often at its first step in the second functional, once it is predicted to gain under 4 meV more in the first or 8 meV in the second, and that gain is counted. One that runs out of steps may have up to 50 meV left. The size correction (after Kumagai and Oba) uses a static permittivity of 8.6 to 11.8 by axis. Of three sites it is on the one that is lowest at a charge of +1, by 0.94 and 1.51 eV in PBEsol. Its other charges were started only there, and on another site its levels may differ. Of the eight sites that O has, only three were calculated.", "VASP then ran HSE06 on three of the defect's structures and on the perfect cell, with the atoms held. Those are the states that were stable in r²SCAN or might become so, and the hybrid hasn't tested any other charge. The valence-band top is the perfect cell's highest level, moved by r²SCAN's step from its k-point to the true top, and the gap of 6.1 eV is HSE06's by our DFT code.", "As the Fermi level rises through the gap, the defect's charge goes from +1 to −1. (+1/−1) lies 4.41 eV above the valence-band top and 1.69 eV below the conduction-band bottom. It takes more than one electron at once (negative U), and there the charge 0 lies 0.81 eV higher.", "Counting from the valence-band top, the study from r²SCAN's energies, in the same gap, has (+1/−1) at 4.34 eV.", "At a charge of +1, it has 1 P at 2.04 Å, where O had 1 P at 1.52 Å, and lies 0.3 Å off the site. At a charge of −1, it has 3 Sr at 2.75 to 2.97 Å, 7 O at 2.80 to 3.28 Å and 2 P at 3.13 to 3.18 Å, where O had 1 P at 1.52 Å, 5 O at 2.49 to 3.37 Å and 3 Sr at 2.67 to 3.05 Å, and lies 0.7 Å off the site, and one P atom has moved 1.0 Å away from the defect's site.", "HSE06 often makes so wide a gap too narrow, by a few tenths of an eV or, in the widest, by over 2 eV, so levels may lie further from one edge or both than is given, and one just inside the true gap may be missed."], "on_the_method": {"known_error": "Twenty donors' levels were 0.13 eV from measured ones on average, but the eight deeper than 0.1 eV were 0.3 off and the worst 1.2."}}, "run_times": {"this_property": ["Our DFT code, r²SCAN single point (24 atoms, 36 k-points): 18 s on 4 vCPUs (Intel Xeon).", "Our DFT code, HSE06 single point with band energies (24 atoms, 16 k-points, bands at 2 k-points): 95 s on 16 vCPUs (AMD EPYC).", "Our DFT code, r²SCAN single point with band energies (24 atoms, 64 k-points, bands at 4 k-points): 11 s on 16 vCPUs (AMD EPYC).", "Our DFT code, r²SCAN DFPT Γ-point phonons, permittivity and Born charges with their ground state (24 atoms, 36 k-points, further k-points of its own for the field's response): 63 s on 16 vCPUs (AMD EPYC).", "pydefect, finite-size charge corrections, 14 runs: 2 to 3 s each on 4 vCPUs (AMD EPYC), summing to 34 s.", "Its runs, timed or not, include those on the perfect crystal, and the semilocal search for the defect's structures."]}}